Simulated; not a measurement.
{"material": "amorphous Zn₅₄Hf₁₉In₁₆Ge₁₁ oxide", "family": "amorphous oxide semiconductors", "design": {"base": "Zn", "second": "In", "second_percent": 16, "third": "Ge", "third_percent": 11, "fourth": "Hf", "fourth_percent": 19}, "nominal_atomic_percent": {"Ge": 4.62, "Hf": 7.98, "In": 6.72, "O": 57.98, "Zn": 22.69}, "method": "One cell of this glass, which learned potentials quenched from the melt and DFT then relaxed. One cell's values scatter about the glass's. Springs kept the hot anions from pairing. So fast a quench leaves more disorder than a real glass has, and the composition may really crystallise or unmix. VASP then calculated the cells in r²SCAN+rVV10 at one k-point, without spin. A cell counts as relaxed if no force is over 0.15 eV/Å. A learned potential proposes how the ions follow a strain or a field, and directions in which it slides are pinned. That can leave one cell's modulus a fifth too high. The moduli are Voigt's averages, an upper bound. Neighbours are counted within 1.32 times the cation's usual distance to its three nearest anions, and their means are over the cations. The mean bond length averages each kind of bond's median. The formation energy is from the elements' crystals and molecules, whose runs had their own cutoff and k-meshes, with no correction. The electrons' responses are plain r²SCAN's. ε∞ is from our DFT code, by perturbation theory on a 3×3×3 mesh, with the cells as VASP had relaxed them. The ions' part of κ is VASP's, with Born charges from a finite field at one k-point. The spectrum is VASP's, of independent electrons on a 3×3×3 mesh, with the empty bands raised by HSE06's shift. Tauc's line is fitted where α is 30,000 to 200,000 per cm, and no gap is given where it ends well below the cells' lowest transitions. The index is at 633 nm, from our DFT code's ε∞, with that spectrum's dispersion.", "check_against_measurements": {"summary": "Against measurements on dense films and bulk glasses of oxides and oxynitrides, this method's mean error, and its root-mean-square error in a change, were: density 1% low and 5% (45 cases); Young's modulus 18% low and 21% (29 cases); index 1% high and 3% (34 cases); dielectric constant κ 3% low and 37% (76 cases); Tauc gap 13% low and 23% (31 cases, and 1 with no value). Over amorphous materials of all sorts, they were 1% high and 2% for 50 bond lengths, and 1% high and 13% for 53 coordination numbers. No formation energy or thermal conductivity was compared. Those cases had ε∞ from VASP's finite field at one k-point, so the index and κ with our DFT code's ε∞ haven't been compared with measurements.", "properties": {"density": {"bar": "met", "least_change_taken_as_resolved": "12%"}, "Young's modulus": {"bar": "missed, with an error in a change of 21% (23% among films), against a bar of 11% and 64% for predicting no change", "least_change_taken_as_resolved": "26%"}, "refractive index": {"bar": "missed, with an error in a change of 4.1% among films, against a bar of 3.5% and 19% for predicting no change", "least_change_taken_as_resolved": "7%"}, "dielectric constant κ": {"bar": "missed, with an error in a change of 37% (45% among films), against a bar of 15% and 90% for predicting no change", "least_change_taken_as_resolved": "57%"}, "mean bond length": {"bar": "missed, with an error in a change of 2.7% among films, against a bar of 2% and 22% for predicting no change", "least_change_taken_as_resolved": "4%"}, "mean coordination number": {"bar": "missed, with an error in a change of 13% (15% among films), against a bar of 10% and 69% for predicting no change", "least_change_taken_as_resolved": "17%"}}}, "atoms_in_the_cell": {"Ge": 5, "Hf": 8, "In": 6, "O": 57, "Zn": 22}, "density_g_per_cm3": 6.631, "youngs_modulus_gpa": 89.048, "mean_coordination": 4.902, "mean_bond_length_angstrom": 2.028, "formation_energy_ev_per_atom": -2.13, "static_dielectric_constant": 15.957, "refractive_index": 2.053, "bulk_modulus_gpa": 103.808, "shear_modulus_gpa": 32.81, "electronic_dielectric_constant": 4.062, "hse06_gap_between_levels_at_gamma_ev": 2.925, "failures": [], "structure_from_the_learned_potential": {"cubic_cell_side_angstrom": 10.702, "positions_angstrom": {"Ge": [[3.512, 6.68, 10.547], [6.885, 5.899, 6.85], [10.533, 7.542, 3.468], [2.054, 4.737, 3.266], [0.085, 3.558, 8.7]], "Hf": [[7.201, 10.62, 10.233], [10.031, 10.28, 4.657], [7.125, 1.966, 4.427], [8.275, 5.01, 3.596], [3.65, 1.039, 4.591], [4.575, 8.751, 5.301], [3.702, 10.356, 10.435], [5.638, 8.441, 8.225]], "In": [[3.022, 7.959, 2.639], [8.77, 3.458, 0.863], [5.837, 1.007, 7.471], [10.531, 6.262, 6.528], [0.476, 5.675, 0.873], [9.486, 8.784, 8.226]], "O": [[9.046, 8.601, 3.726], [4.289, 6.535, 1.414], [2.593, 1.54, 3.009], [3.221, 1.525, 0.117], [5.251, 10.329, 9.049], [6.547, 4.16, 7.401], [4.998, 3.507, 0.853], [0.857, 8.905, 3.988], [1.81, 4.165, 1.625], [4.229, 2.316, 8.177], [1.122, 2.185, 8.869], [7.237, 3.4, 2.813], [0.111, 10.445, 0.773], [9.021, 9.479, 6.32], [7.621, 1.586, 6.427], [3.917, 7.15, 4.334], [5.535, 1.289, 3.264], [2.525, 2.076, 5.926], [8.019, 1.545, 0.868], [6.897, 1.63, 9.2], [10.345, 4.275, 10.241], [10.551, 1.045, 5.929], [5.579, 10.661, 0.811], [7.189, 6.218, 2.386], [3.72, 4.975, 6.268], [8.214, 0.418, 3.943], [3.228, 10.231, 6.027], [3.71, 4.256, 3.539], [3.813, 7.908, 7.168], [9.846, 6.256, 4.552], [0.585, 8.004, 7.275], [10.146, 7.289, 1.771], [8.63, 5.845, 7.251], [5.9, 9.829, 6.556], [8.845, 3.354, 4.8], [1.827, 7.0, 0.074], [2.778, 9.497, 1.287], [9.2, 2.99, 8.226], [2.241, 10.375, 8.863], [5.273, 2.003, 5.561], [3.873, 9.819, 3.683], [6.293, 7.5, 6.305], [3.682, 5.264, 9.467], [9.583, 7.389, 9.786], [9.732, 4.603, 2.222], [1.52, 6.46, 3.09], [0.803, 4.653, 7.475], [4.271, 8.128, 9.834], [7.421, 4.727, 10.546], [8.108, 9.486, 1.096], [10.631, 0.912, 3.177], [7.431, 9.006, 8.992], [6.258, 8.818, 3.862], [9.468, 0.03, 9.033], [6.354, 6.5, 8.556], [1.001, 4.103, 4.528], [6.712, 5.249, 5.099]], "Zn": [[8.026, 6.348, 9.634], [6.089, 2.064, 1.539], [4.059, 3.169, 9.869], [9.163, 0.344, 1.944], [2.094, 3.89, 6.123], [2.202, 9.083, 7.35], [5.562, 10.126, 2.642], [1.521, 0.196, 2.097], [7.577, 8.124, 2.471], [3.278, 2.775, 1.705], [4.786, 3.485, 6.722], [8.322, 3.522, 6.612], [4.805, 5.475, 4.549], [2.528, 1.298, 7.685], [7.147, 3.477, 9.133], [0.568, 0.488, 9.756], [3.641, 6.1, 7.765], [9.252, 1.012, 7.375], [10.7, 2.428, 4.487], [7.463, 8.994, 5.366], [9.924, 8.725, 0.49], [5.852, 5.217, 1.353]]}}, "structure_relaxed_by_dft": {"cubic_cell_side_angstrom": 10.655, "positions_angstrom": {"Ge": [[3.491, 6.649, 10.538], [6.88, 5.884, 6.819], [10.481, 7.522, 3.527], [1.996, 4.766, 3.27], [0.108, 3.479, 8.665]], "Hf": [[7.236, 10.518, 10.146], [9.982, 10.261, 4.663], [7.075, 1.958, 4.348], [8.256, 4.999, 3.573], [3.626, 1.099, 4.518], [4.538, 8.737, 5.256], [3.689, 10.332, 10.36], [5.587, 8.382, 8.163]], "In": [[2.968, 7.912, 2.563], [8.752, 3.422, 0.885], [5.763, 0.997, 7.409], [10.508, 6.124, 6.48], [0.372, 5.723, 0.805], [9.428, 8.571, 8.184]], "O": [[8.971, 8.563, 3.81], [4.371, 6.524, 1.398], [2.565, 1.618, 2.952], [3.197, 1.545, 0.096], [5.269, 10.251, 8.995], [6.674, 4.118, 7.35], [4.981, 3.504, 0.789], [0.835, 8.912, 4.034], [1.784, 4.254, 1.604], [4.178, 2.322, 8.079], [1.126, 2.093, 8.799], [7.219, 3.378, 2.745], [0.109, 10.423, 0.789], [8.965, 9.491, 6.363], [7.561, 1.51, 6.346], [3.906, 7.142, 4.259], [5.481, 1.318, 3.198], [2.421, 2.094, 5.805], [8.012, 1.513, 0.81], [6.882, 1.577, 9.116], [10.347, 4.179, 10.217], [10.506, 1.027, 5.984], [5.577, 10.642, 0.774], [7.17, 6.193, 2.372], [3.806, 4.991, 6.253], [8.172, 0.412, 3.879], [3.235, 10.269, 6.048], [3.66, 4.254, 3.532], [3.785, 7.876, 7.093], [9.733, 6.215, 4.567], [0.584, 7.888, 7.23], [10.071, 7.299, 1.835], [8.591, 6.152, 7.348], [5.877, 9.776, 6.521], [8.822, 3.315, 4.736], [1.872, 7.071, 0.376], [2.802, 9.524, 1.289], [9.156, 2.958, 8.193], [2.221, 10.294, 8.815], [5.242, 2.038, 5.501], [3.805, 9.828, 3.68], [6.278, 7.484, 6.258], [3.49, 5.228, 9.457], [9.627, 7.256, 9.843], [9.71, 4.617, 2.201], [1.479, 6.495, 3.23], [0.84, 4.59, 7.472], [4.197, 8.088, 9.756], [7.422, 4.708, 10.492], [8.075, 9.441, 1.1], [10.605, 0.936, 3.214], [7.397, 8.762, 9.026], [6.201, 8.803, 3.831], [9.353, 10.551, 9.048], [6.145, 6.378, 8.48], [0.975, 4.166, 4.586], [6.711, 5.227, 5.067]], "Zn": [[7.942, 6.355, 9.565], [6.041, 2.012, 1.428], [3.967, 3.162, 9.783], [9.116, 0.349, 1.969], [2.197, 3.927, 6.111], [2.166, 9.02, 7.291], [5.49, 10.084, 2.597], [1.518, 0.256, 2.072], [7.538, 8.094, 2.471], [3.271, 2.867, 1.677], [4.89, 3.517, 6.702], [8.333, 3.344, 6.54], [4.812, 5.484, 4.482], [2.486, 1.232, 7.54], [7.198, 3.419, 9.106], [0.54, 0.432, 9.692], [3.716, 6.084, 7.774], [9.122, 0.839, 7.353], [0.119, 2.41, 4.562], [7.448, 8.932, 5.333], [9.894, 8.7, 0.514], [5.878, 5.178, 1.304]]}}, "run_times": ["r²SCAN response to a field in our DFT code, 4 runs (98 to 102 atoms): 32 to 39 s each on one H100."]}